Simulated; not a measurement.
{"formula": "Cu3Zn2", "space_group": "R-3m", "property": "electric field gradients and quadrupole couplings", "method": {"name": "r²SCAN", "program": "dft", "known_error": "In our tests on 74 crystals, 83 quadrupole couplings of various elements lay typically 10% from the measured ones, and within 25% four times in five, though small ones can be far off."}, "notes": ["The gradients are for atoms at rest. Vzz is the tensor's principal value of largest size. A coupling is the size of eQVzz/h, for the isotope's tabulated quadrupole moment Q (Stone, IAEA, INDC(NDS)-0833, 2021). A site's number counts its element's sites in the structure's order."], "caution": "Some of these results are doubtful; see the notes after them.", "structure": {"cell": {"a": 2.614, "c": 31.168}, "sites": [["Cu", "3a", 0, 0, 0], ["Cu", "6c", 0, 0, 0.1991], ["Zn", "6c", 0, 0, 0.4004]], "relaxed_in": "r²SCAN", "starting_structure": "a calculated one from the Alexandria database"}, "values": {"sites": {"Cu1": {"Vzz_1e21_V_per_m2": 1.88, "asymmetry": 0.0, "Vzz_axis": "along c", "isotope": "63Cu", "quadrupole_coupling_size_MHz": 9.99, "highest_NQR_line_MHz": 5.0}, "Cu2": {"Vzz_1e21_V_per_m2": 0.78, "asymmetry": 0.0, "Vzz_axis": "along c", "isotope": "63Cu", "quadrupole_coupling_size_MHz": 4.13, "highest_NQR_line_MHz": 2.07}, "Zn": {"Vzz_1e21_V_per_m2": -2.16, "asymmetry": 0.0, "isotope": "67Zn", "quadrupole_coupling_size_MHz": 6.38, "highest_NQR_line_MHz": 1.91}}}, "ground_state": {"method": "r²SCAN", "program": "dft", "energy_above_hull_meV_per_atom": 49, "magnetic_order": "none"}, "notes_on_the_results": {"notes": ["At Cu1, a coarser mesh of k-points changes the gradient by 16%.", "At Cu2, a coarser mesh of k-points changes the gradient by 25%.", "By Löwdin's projections, Cu1's d orbitals hold 9.82 electrons, and dxy + dx²−y² − (dxz + dyz)/2 − dz² is +0.01, with z along the axis of Vzz; Cu2's d orbitals hold 9.81 electrons, and dxy + dx²−y² − (dxz + dyz)/2 − dz² is +0.01, with z along the axis of Vzz. These counts move charge from anions to cations, so they compare only between sites with like neighbours, and to about 0.03 electron. A positive imbalance makes Vzz more positive, but uneven p orbitals, which aren't counted, often outweigh it.", "At Zn, a coarser mesh of k-points may change the gradient by up to a quarter, or by 0.04 × 10²¹ V/m² where it is small.", "The remaining notes are on the crystal's structure and ground state.", "Another structure of this formula, one from Alexandria in space group Fdd2, lies 32 meV per atom below the crystal."]}, "run_times": {"this_property": ["r²SCAN single point with electric field gradients (5 atoms, 8,192 k-points): 18 s on 16 vCPUs (Intel Xeon).", "r²SCAN single point with electric field gradients (5 atoms, 3,125 k-points): 18 s on 4 vCPUs (Intel Xeon).", "r²SCAN single point (5 atoms, 1,600 k-points): 15 s on 4 vCPUs (Intel Xeon).", "Together these used 7.0 vCPU-minutes."]}}